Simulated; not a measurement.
{"formula": "Sr2Si5N8", "space_group": "Pmn2_1", "property": "relaxed structure and ground state", "method": {"name": "PBE+D3", "program": "dft", "in_general": "The crystal is relaxed with density functional theory in a plane-wave PAW code, using PBE+D3, with spin. That is PBE, a GGA functional, with the D3(BJ) correction for dispersion forces. DFT starts from a learned potential's guess (PET-MAD or PET-OMat) where that lies near the starting structure, and from the starting structure too where the guess goes far. A few collinear magnetic orders are tried wherever a moment survives, and the relaxation keeps the starting symmetry unless such an order lowers it. All this is at 0 K, for perfectly ordered crystals, without zero-point energy, spin–orbit coupling or a Hubbard U."}, "structure": {"cell": {"a": 5.708, "b": 6.816, "c": 9.348}, "sites": [["Sr", "2a", 0, 0.118, 0], ["Sr", "2a", 0, 0.1295, 0.3668], ["Si", "2a", 0, 0.5804, 0.9063], ["Si", "2a", 0, 0.5988, 0.465], ["Si", "2a", 0, 0.946, 0.6899], ["Si", "4b", 0.2476, 0.6668, 0.1842], ["N", "2a", 0, 0.4137, 0.5937], ["N", "2a", 0, 0.5703, 0.0957], ["N", "2a", 0, 0.8117, 0.8469], ["N", "2a", 0, 0.8277, 0.528], ["N", "4b", 0.2503, 0.0861, 0.6954], ["N", "4b", 0.2491, 0.5552, 0.3559]], "relaxed_in": "PBE+D3", "starting_structure": "a calculated one from the Materials Project", "before_relaxation": {"space_group": "Pmn2_1", "cell": {"a": 5.708, "b": 6.839, "c": 9.331}, "sites": [["Sr", "2a", 0, 0.1175, 0], ["Sr", "2a", 0, 0.1288, 0.3683], ["Si", "2a", 0, 0.5801, 0.907], ["Si", "2a", 0, 0.5981, 0.4662], ["Si", "2a", 0, 0.9453, 0.6907], ["Si", "4b", 0.2483, 0.6672, 0.1852], ["N", "2a", 0, 0.4141, 0.5949], ["N", "2a", 0, 0.5747, 0.0964], ["N", "2a", 0, 0.8091, 0.8459], ["N", "2a", 0, 0.8251, 0.5301], ["N", "4b", 0.247, 0.0873, 0.6963], ["N", "4b", 0.2494, 0.5559, 0.3571]]}}, "values": {"volume_Å3_per_atom": 12.12, "density_g_per_cm3": 3.91, "formation_energy_eV_per_atom": -1.292, "band_gap_eV": 3.3, "least_direct_gap_eV": 3.34, "magnetic_order": "none"}, "notes_on_the_results": {"notes": ["Relaxed Sr₂Si₅N₈: space group Pmn2_1, 30 atoms in the primitive cell, 12.12 Å³ per atom, 3.91 g/cm³", "Neighbours: Sr1 has 10 N at 2.53 to 3.21 Å and 1 Si at 3.13 Å [1 more N at 3.84 Å]. Sr2 has 8 N at 2.55 to 3.23 Å [2 more N at 3.40 Å]. Si1, Si2 and Si3 have 4 N at 1.67 to 1.77 Å [SiN₄ tetrahedron, angles 104 to 120°]. Si4 has 4 N (1 at 1.69, 2 at 1.76 and 1 at 1.78 Å) [SiN₄ tetrahedron, angles 106 to 114°]. N1 and N2 have 3 Si at 1.74 to 1.77 Å and 1 Sr at 2.87 to 3.21 Å. N3 and N4 have 2 Si at 1.67 to 1.73 Å (139 to 141° apart) and 3 Sr (1 at 2.53 to 2.55 and 2 at 2.89 Å). N5 has 2 Si at 1.69 and 1.72 Å (124° apart) and 3 Sr (1 at 2.60, 1 at 2.70 and 1 at 3.19 Å). N6 has 3 Si (2 at 1.77 and 1 at 1.78 Å) and 2 Sr at 2.97 and 3.23 Å. The shortest Si–Si distance is 2.83 Å and Sr–Sr 3.43 Å.", "Formation energy: −1.292 eV per atom, from fcc Sr (space group Fm-3m), Si (space group Fd-3m) and N₂ molecules.", "Magnetism: no moments survive from a start with parallel spins.", "Band gap (PBE+D3): 3.30 eV, indirect, from a point near k = (0, 0.2, 0) to Γ. At their nearest, the two edges' k-points lie 0.18 Å⁻¹ apart. The least direct gap is 3.34 eV, at Γ. Here k is in the reciprocal axes of the conventional cell."]}, "run_times": {"this_calculation": ["PBE+D3 single point, 2 runs (30 atoms): 48 s (36 k-points, spin-polarised) and 52 s (120 k-points) on 4 vCPUs (AMD EPYC).", "PBE+D3 relaxation (30 atoms, 36 k-points, 6 steps): 8 s on 16 vCPUs (AMD EPYC).", "PBE+D3 single point with band energies (30 atoms, 36 k-points, bands at 67 k-points): 13 s on 16 vCPUs (AMD EPYC).", "PBE+D3 single point with band energies (30 atoms, 36 k-points, bands at 15 k-points): 28 s on 4 vCPUs (AMD EPYC).", "s-dftd3, D3 dispersion energies at several volumes (30 atoms): 1 s on 4 vCPUs (AMD EPYC).", "Together these used 14 vCPU-minutes."]}}